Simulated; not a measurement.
{"formula": "Sr2Ni4Ga3Sn", "space_group": "P-4m2", "property": "relaxed structure and formation energy", "method": {"name": "r²SCAN", "program": "dft", "known_error": "On alloys and other crystals with few anions or none in our tests, it missed measured formation enthalpies by 0.05 eV per atom and volumes by 1.5% on average. Its competing phases and elements may have used any of our builds. Put on one zero, their energies agreed within 0.13 meV per atom in nine of ten, but about one magnetic run in fifty ended in another state."}, "notes": ["A learned potential took the relaxation's first steps, and DFT finished it. No distortion of lower symmetry was looked for, except any that an order of spins or orbitals brings, so the crystal may be unstable against one.", "The values with spin–orbit coupling rest on a further run, with no atom moved. All the others leave it out.", "The hull is built from a list of measured and predicted phases of these elements, in the same method. Most of those were relaxed by a learned potential and then loosely by DFT, which in a few left the potential's cell as it was.", "In our tests the cohesive energies of 22 transition metals missed by 0.4 eV per atom on average, and a compound carries its elements' errors in proportion.", "The states at the Fermi level are averaged over about 0.1 eV.", "A label such as Ni1 counts that element's sites, in the structure's order.", "Our list of phases has no other structure of this formula, so none was compared.", "r²SCAN puts grey tin, the reference for Sn, about 0.1 eV per atom too far below white tin, the metal (against the real difference in Mehl et al., arXiv:2010.07168). So a metal's formation energy can be about 0.1 eV too high for each Sn atom, as our fit to measured intermetallics also finds, with a wide scatter. That changes its energy above the hull only where elemental Sn is a competing phase."], "structure": {"cell": {"a": 4.31, "c": 9.876}, "sites": [["Sr", "2g", 0, 0.5, 0.2367], ["Ni", "1a", 0, 0, 0], ["Ni", "1b", 0.5, 0.5, 0], ["Ni", "2g", 0, 0.5, 0.6373], ["Ga", "1c", 0.5, 0.5, 0.5], ["Ga", "2g", 0, 0.5, 0.8886], ["Sn", "1d", 0, 0, 0.5]], "relaxed_in": "r²SCAN", "before_relaxation": {"source": "a guess, made by putting other elements into a known structure and scaling its cell", "space_group": "P-4m2", "cell": {"a": 4.373, "c": 9.76}, "sites": [["Sr", "2g", 0, 0.5, 0.2473], ["Ni", "1a", 0, 0, 0], ["Ni", "1b", 0.5, 0.5, 0], ["Ni", "2g", 0, 0.5, 0.6233], ["Ga", "1c", 0.5, 0.5, 0.5], ["Ga", "2g", 0, 0.5, 0.8765], ["Sn", "1d", 0, 0, 0.5]]}}, "values": {"formation_energy_eV_per_atom": -0.378, "energy_above_hull_meV_per_atom": 118, "cohesive_energy_eV_per_atom": 3.78, "band_gap_eV": 0.0, "states_at_fermi_level_per_eV_per_atom": 0.56, "unenhanced_sommerfeld_coefficient_mJ_per_K2_per_mol_of_atoms": 1.31, "density_g_per_cm3": 6.68, "volume_Å3_per_atom": 18.35, "magnetic_order": "none", "list_of_orders": [{"order": "parallel spins (0.2 μB on Ni)", "energy_meV_per_magnetic_atom": -1.9}, {"order": "no moments", "energy_meV_per_magnetic_atom": 0}], "formation_energy_with_spin_orbit_eV_per_atom": -0.378, "band_gap_with_spin_orbit_eV": 0.0, "states_at_fermi_level_with_spin_orbit_per_eV_per_atom": 0.56, "dimensions_of_bonding": 3, "is_polar": false, "nearest_neighbours_Å": {"Ni–Ga": 2.42, "Ni–Sn": 2.55, "Sr–Ni": 3.18}, "neighbours": {"Sr": "8 Ni (4 at 3.18 and 4 at 3.29 Å), 7 Ga (4 at 3.29, 2 at 3.38 and 1 at 3.44 Å) and 2 Sn at 3.38 Å", "Ni1 and Ni2": "4 Ga at 2.42 Å, 4 Ni at 3.05 Å and 4 Sr at 3.18 Å", "Ni3": "3 Ga (1 at 2.48 and 2 at 2.55 Å), 2 Sn at 2.55 Å and 4 Sr at 3.29 Å", "Ga1": "4 Ni at 2.55 Å, 4 Sn at 3.05 Å and 4 Sr at 3.38 Å [distorted cuboctahedron]", "Ga2": "5 Ni (4 at 2.42 and 1 at 2.48 Å) and 5 Sr (4 at 3.29 and 1 at 3.44 Å)", "Sn": "4 Ni at 2.55 Å, 4 Ga at 3.05 Å and 4 Sr at 3.38 Å [distorted cuboctahedron]"}, "shortest_distances_of_other_pairs_Å": {"Ga–Ga": 3.76}, "lowest_mixture_of_other_formulas": [{"formula": "Ni5Ga3", "space_group": "Cmmm", "share_of_atoms": 0.533, "formation_energy_eV_per_atom": -0.359, "structure_is_from": "the Materials Project"}, {"formula": "Sr2Sn", "space_group": "Pnma", "share_of_atoms": 0.2, "formation_energy_eV_per_atom": -0.753, "structure_is_from": "the Materials Project"}, {"formula": "SrNi2Ga3", "space_group": "Cmcm", "share_of_atoms": 0.2, "formation_energy_eV_per_atom": -0.506, "structure_is_by_analogy": true}, {"formula": "SrSn", "space_group": "Cmcm", "share_of_atoms": 0.067, "formation_energy_eV_per_atom": -0.795, "structure_is_from": "the Materials Project"}], "energy_above_that_mixture_meV_per_atom": 118}, "notes_on_the_results": {"notes": ["The formation energy is relative to fcc Sr (ferromagnetic in r²SCAN, unlike the real metal; the moments lower that metal by about 8 meV per Sr atom), ferromagnetic fcc Ni, α-Ga and grey Sn.", "This is the lowest state found from eight collinear starts. The list's distances and energies, per magnetic atom, are from rougher runs with fewer k-points, on the structure relaxed from parallel spins. With the two compared states relaxed and with the full k-points, the lowest of them loses its moments. The atoms that count as magnetic here are half of the Ni."]}, "run_times": {"relaxation_and_ground_state": ["The learned potential PET-OMat, first guess at the structure, which DFT may not use (10 atoms): 11 s on 4 vCPUs (AMD EPYC).", "r²SCAN single point, 10 runs (10 atoms): from 10 s (196 k-points, light settings) to 31 s (486 k-points) on 4 vCPUs (AMD EPYC), summing to 3.1 min.", "r²SCAN single point, 6 runs (spin-polarised): from 22 s (20 atoms, 100 k-points, light settings) to 68 s (20 atoms, 96 k-points, light settings) on 16 vCPUs (AMD EPYC), summing to 3.7 min.", "r²SCAN relaxation (10 atoms, 196 k-points, 5 steps): 31 s on 4 vCPUs (AMD EPYC).", "r²SCAN single point with band energies (10 atoms, 256 k-points, bands at 126 k-points): 18 s on 16 vCPUs (AMD EPYC).", "r²SCAN single point with density of states (10 atoms, 147 k-points, 1,176-point k-mesh for the density of states): 40 s on 4 vCPUs (AMD EPYC).", "r²SCAN+SOC single point with density of states (10 atoms, 147 k-points, 1,176-point k-mesh for the density of states): 42 s on 16 vCPUs (AMD EPYC).", "Together these used 94 vCPU-minutes."]}}